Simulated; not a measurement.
{"formula": "Sc4Ir2Al", "space_group": "R-3m", "property": "Bader charges", "method": {"name": "r²SCAN, with Bader's analysis of the density", "program": "our DFT code", "known_error": "In our tests on over 100 crystals, our DFT code's and VASP's mean charges of an element differed by 0.01 e in the median, and by about 0.3 e at most, in perchlorates, where our DFT code's match a calculation with all the electrons."}, "notes": ["A Bader charge is not an oxidation state: in a salt it's usually smaller, and in an alloy it also counts how the atoms share the space.", "Our own script averages the atoms' charges, and gives any maximum of the density on a bond between two like atoms of a non-metal or metalloid to those atoms.", "Electrons between the atoms, as in an electride, count as an atom's unless the density has a maximum there.", "The values leave out spin–orbit coupling."], "values": {"mean_charges_e": {"Sc": 1.51, "Ir": -2.86, "Al": -0.3}, "mean_basin_volumes_Å3": {"Sc": 11.6, "Ir": 35.0, "Al": 18.3}}, "structure": {"cell": {"a": 4.611, "c": 21.923}, "sites": [["Sc", "6c", 0, 0, 0.1313], ["Sc", "6c", 0, 0, 0.384], ["Ir", "6c", 0, 0, 0.2547], ["Al", "3a", 0, 0, 0]], "relaxed_in": "r²SCAN", "starting_structure": "a calculated one from the Alexandria database"}, "ground_state": {"method": "r²SCAN", "program": "our DFT code", "energy_above_hull_meV_per_atom": 48, "magnetic_order": "none"}, "run_times": {"this_property": ["Our DFT code, r²SCAN single point with Bader charges (7 atoms, 864 k-points): 16 s on 4 vCPUs (AMD EPYC)."]}}